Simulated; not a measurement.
{"formula": "Ru2ZnSi", "space_group": "Fm-3m", "property": "orbital make-up of the electronic states", "method": {"name": "r²SCAN, with Löwdin's projections of the states", "program": "our DFT code", "known_error": "In our tests on 61 crystals, our DFT code and VASP agreed within 0.05 eV on a centre and 1 point on a share nine times in ten, but another choice of orbitals often changes a share by 10 to 60% of itself, and typically moves a centre by 0.1 eV, or by 0.3 for an early metal's d and 0.7 for a metal's p."}, "notes": ["Our DFT code projects the states on free atoms' orbitals, made orthogonal by Löwdin's method, and our own script averages over energy, so counts and shares are approximate.", "A shell's centre is the mean energy of the middle 80% of its filled states, over all its element's atoms, and its marks are the means around their 10% and 90% points. Its count includes its share of the bonds, so a formally empty shell has one too.", "In our tests against measurement (in arXiv:1505.05245 and arXiv:2007.11150), r²SCAN put the d states of Zn and Cd 1.6 to 3.2 eV too high.", "Energies are from the Fermi level, and states are counted down to −12 eV, or −17 for Zn 3d and Si 3p. A shell may have gaps between its marks, so its centre is a mean and needn't be a level. Weight in a distant band can pull a mark far out, and the centre too.", "Densities of states are of both spins, and are converged to about 5%, except beside narrow peaks and in dips. Those at the Fermi level are averaged over about 0.1 eV, so beside a steep edge they take in its tail.", "The rest of the states lies in shells that aren't named, such as most elements' outer s, or in no orbital, as between the atoms. Most metals' empty p shells aren't projected on, so their neighbours' counts and shares take in part of that weight."], "values": {"filled_shells": {"Ru 4d": {"electrons_per_atom": 7.7, "centre_eV": -2.37, "lower_mark_eV": -5.8, "upper_mark_eV": -0.5}, "Zn 3d": {"electrons_per_atom": 9.9, "centre_eV": -7.34, "lower_mark_eV": -7.6, "upper_mark_eV": -6.1}, "Si 3p": {"electrons_per_atom": 2.8, "centre_eV": -4.46, "lower_mark_eV": -7.3, "upper_mark_eV": -1.8}}, "states_at_the_fermi_level_per_eV_per_atom": 0.82, "mean_states_per_eV_per_atom_in_ranges_from_the_fermi_level": {"−1.5 to 0 eV": 1.09, "−0.3 to 0 eV": 0.94, "0 to 0.3 eV": 0.63, "0 to 1.5 eV": 0.28}, "shares_at_the_fermi_level_percent": {"Ru 4d": 87, "Si 3p": 4, "Zn 3d": 2, "the rest": 7}, "states_at_the_fermi_level_per_eV_per_atom_of_its_element": {"Ru 4d": 1.43, "Zn 3d": 0.062, "Si 3p": 0.14}}, "structure": {"cell": {"a": 5.882}, "sites": [["Ru", "8c", 0.25, 0.25, 0.25], ["Zn", "4a", 0, 0, 0], ["Si", "4b", 0.5, 0.5, 0.5]], "relaxed_in": "r²SCAN", "starting_structure": "a calculated one from the Alexandria database"}, "ground_state": {"method": "r²SCAN", "program": "our DFT code", "energy_above_hull_meV_per_atom": 39, "magnetic_order": "none"}, "notes_on_the_results": {"notes": ["Within 1.5 eV of the Fermi level the density of states, per eV and atom and averaged over about 0.1 eV, is highest (1.44) at −1.35 eV. It stays above half of that from −1.63 to +0.08 eV, which reaches beyond those 1.5 eV. Within 1.5 eV of the Fermi level it is lowest (0.14) at +1.45 eV."]}, "run_times": {"this_property": ["Our DFT code, r²SCAN single point with density of states (4 atoms, 11×11×11 k-mesh, 19×19×19 k-mesh for the density of states): 11 s on 4 vCPUs (Intel Xeon)."]}}